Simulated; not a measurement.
{"property": "segregation of a dopant, solute or vacancy to a planar fault", "host": "Cu", "host_structure": "fcc", "fault": "coherent twin boundary on (1 1 1)", "guest": "Cl on a site of Cu", "series": ["Guests on sites of Cu at the coherent twin boundary on (1 1 1) in fcc Cu"], "definition": "A segregation energy is that of the cell with the guest at a site, less that with it at the reference, 8.3 Å from the fault's middle. A negative one means that the fault binds the guest.", "method": "r²SCAN, with plane waves and PAW, in a fixed periodic cell of 192 sites, in which the faults lie 17 Å apart and the guest 8.8 Å from its images. The learned potential PET-MAD, which knows no charge, relaxed 15 starts, with the guest or its neighbours pushed off each site. r²SCAN relaxed every atom, from each ideal site, keeping each start's symmetry. The plane waves faded out smoothly about a cutoff of 450 eV, with Gaussian smearing of 0.2 eV, and energies are taken to zero width. It was relaxed on 4×4×1 k-points, and its energy is on 7×7×2. The DFT code's search for lower electronic states ran on each final structure, on the coarser mesh, and included magnetic ones. PBEsol and RPBE repeated the main sites as single points on r²SCAN's structures, at 390 and 390 eV. The structures were scaled by 0.997 for PBEsol and 1.027 for RPBE, which brings the pure host to that functional's own volume. There is no spin–orbit coupling, and no vibration or temperature. Neighbours are listed out to 3.08 Å, or to 1.22 times the nearest one's distance if that is more.", "known_errors": "No segregation energy has been checked directly. The changes that they imply in an intrinsic fault's energy missed their check against four measured alloys of Cu and Ag, with 5 to 10% of solute: all fell, as measured, but the median error was 75% (8 mJ/m²), and the three of Cu fell too far. Wider or longer cells, or denser k-meshes, moved the energies of ten substitutional solutes in nonmagnetic elemental metals by 0.005 eV (5%) on average, and at most by 0.02. Larger cells weren't tried in compounds. A search with three times the starts and no symmetry changed one of 13 cases drawn at random, none of them an interstitial, by over 0.01 eV. That was Ni in TiN, by 0.06, which can leave its site in several directions. A metal's expansion is an estimate, corrected by the finer mesh's stress and a guessed stiffness, and can differ by 0.05 Å from its relaxed structure's.", "segregation_energy_on_the_site_nearest_the_fault's_middle_eV": {"r2SCAN": -0.051, "PBEsol": -0.051, "RPBE": -0.048}, "agreement": "The methods agree on the sign. They span 0.003, or 6% of their mean size.", "lowest_site_near_the_fault": {"height_ang": -2.07, "segregation_energy_eV": {"r2SCAN": -0.062, "PBEsol": -0.062, "RPBE": -0.053}}, "sites": [{"height_ang": 0.0, "segregation_energy_eV": {"r2SCAN": -0.051, "PBEsol": -0.051, "RPBE": -0.048}, "r2SCAN": {"without_the_guest": {"stacking": "hexagonal", "neighbours_ang": "12 Cu at 2.530", "bader_charge_e": 0.0}, "neighbours_ang": "6 Cu at 2.601, 6 Cu at 2.628", "move_off_the_site_ang": 0.0, "bader_charge_e": -0.6, "segregation_on_the_coarser_mesh_eV": -0.055}}, {"height_ang": -2.07, "segregation_energy_eV": {"r2SCAN": -0.062, "PBEsol": -0.062, "RPBE": -0.053}, "r2SCAN": {"without_the_guest": {"stacking": "cubic", "neighbours_ang": "9 Cu at 2.528, 3 Cu at 2.532", "bader_charge_e": 0.0}, "neighbours_ang": "3 Cu at 2.578, 6 Cu at 2.599, 3 Cu at 2.682", "move_off_the_site_ang": 0.07, "bader_charge_e": -0.6, "segregation_on_the_coarser_mesh_eV": -0.067}}, {"height_ang": -4.13, "segregation_energy_eV": {"r2SCAN": 0.015}, "r2SCAN": {"without_the_guest": {"stacking": "cubic", "neighbours_ang": "12 Cu at 2.528", "bader_charge_e": 0.0}, "neighbours_ang": "6 Cu at 2.599, 3 Cu at 2.619, 3 Cu at 2.635", "move_off_the_site_ang": 0.01, "bader_charge_e": -0.6, "segregation_on_the_coarser_mesh_eV": 0.006}}, {"height_ang": -6.2, "segregation_energy_eV": {"r2SCAN": 0.006}, "r2SCAN": {"without_the_guest": {"stacking": "cubic", "neighbours_ang": "12 Cu at 2.528", "bader_charge_e": 0.0}, "neighbours_ang": "6 Cu at 2.599, 6 Cu at 2.627", "move_off_the_site_ang": 0.0, "bader_charge_e": -0.61, "segregation_on_the_coarser_mesh_eV": -0.01}}, {"height_ang": -8.26, "role": "the reference", "stands_at_eV": 0.0, "r2SCAN": {"without_the_guest": {"stacking": "cubic", "neighbours_ang": "12 Cu at 2.528", "bader_charge_e": 0.0}, "neighbours_ang": "6 Cu at 2.599, 6 Cu at 2.627", "move_off_the_site_ang": 0.0, "bader_charge_e": -0.6}}], "change_in_the_fault's_energy_for_each_percent_of_those_sites_mJ_per_m2": {"about": "It's an estimate for dilute guests spread at random, with no segregation. One part sums the energies on the 5 atomic planes of Cu nearest the fault, and is uncertain by about 0.9, from the reference alone. The other is from the fault's own stress, as each per cent changes the lattice by +0.251%, taken as alike along all axes.", "r2SCAN": -3.8, "its_parts": {"from_the_sites": -4.2, "from_the_lattice": 0.4}}, "relaxation_volume_at_the_reference_from_the_cell's_pressure_r2SCAN_ang3": 8.6, "clean_fault_r2SCAN": {"energy_mJ_per_m2": 24.3, "expansion_along_the_normal_ang": 0.01, "volume_for_each_site_ang3": 11.43}, "perfect_crystal_r2SCAN": {"space_group": "Fm-3m (225)", "unstrained_cell_to_which_the_indices_refer": {"a_ang": 3.576, "b_ang": 3.576, "c_ang": 3.576, "alpha": 90.0, "beta": 90.0, "gamma": 90.0}, "bulk_modulus_at_fixed_shape_and_sites_GPa": 162}, "structures_r2SCAN": {"about": "The atoms are those nearest the guest, in Å from it, with z along the fault's normal.", "cell_ang": [[7.585, -4.379, 0.0], [0.0, 8.759, 0.0], [0.0, 0.0, 33.043]], "at_a_height_of_0.0_ang": ["Cl 0.000 0.000 0.000", "Cu 1.307 2.249 0.000", "Cu 2.601 0.007 0.000", "Cu -1.294 -2.256 0.000", "Cu 1.294 -2.256 0.000", "Cu -2.601 0.007 0.000", "Cu -1.307 2.249 0.000", "Cu -1.302 0.752 -2.155", "Cu -1.302 0.752 2.155", "Cu 0.000 -1.503 -2.155", "Cu 0.000 -1.503 2.155", "Cu 1.302 0.752 -2.155", "Cu 1.302 0.752 2.155", "Cu -2.530 -1.461 -2.088", "Cu -2.530 -1.461 2.088", "Cu 2.530 -1.461 -2.088", "Cu 2.530 -1.461 2.088", "Cu 0.000 2.922 -2.088", "Cu 0.000 2.922 2.088", "Cu -3.786 -2.186 0.000", "Cu 0.000 4.372 0.000", "Cu 3.786 -2.186 0.000", "Cu -2.532 2.922 -2.090", "Cu -2.532 2.922 2.090", "Cu 1.265 -3.654 -2.090", "Cu 1.265 -3.654 2.090", "Cu -1.268 -0.732 -4.167", "Cu -1.268 -0.732 4.167", "Cu 0.000 1.464 -4.167", "Cu 0.000 1.464 4.167"], "at_the_reference": ["Cl 0.000 0.000 0.000", "Cu 1.300 2.251 0.000", "Cu 2.599 0.000 0.000", "Cu -1.300 -2.251 0.000", "Cu 1.300 -2.251 0.000", "Cu -2.599 0.000 0.000", "Cu -1.300 2.251 0.000", "Cu 1.303 0.752 -2.154", "Cu -1.303 -0.752 2.154", "Cu 1.303 -0.752 2.154", "Cu 0.000 -1.504 -2.154", "Cu 0.000 1.504 2.154", "Cu -1.303 0.752 -2.154", "Cu 2.534 1.463 2.088", "Cu -2.534 -1.463 -2.088", "Cu 0.000 -2.926 2.088", "Cu 2.534 -1.463 -2.088", "Cu -2.534 1.463 2.088", "Cu 0.000 2.926 -2.088", "Cu 3.793 2.190 0.000", "Cu 0.000 4.379 0.000", "Cu 3.793 -2.190 0.000", "Cu 2.529 -2.923 2.085", "Cu 1.266 -3.652 -2.085", "Cu -1.266 3.652 2.085", "Cu -2.529 2.923 -2.085", "Cu 1.268 0.732 4.164", "Cu -1.268 -0.732 -4.164", "Cu 0.000 -1.464 4.164", "Cu 1.268 -0.732 -4.164"]}, "run_times": ["r²SCAN relaxation of the perfect crystal, in the DFT code (1 atoms): 12 s on 8 vCPUs (AMD EPYC).", "r²SCAN relaxation of a fault, with single points of it and of the perfect crystal, in the DFT code, in which at least one calculation stopped for want of memory (16 atoms): 551 s on 16 vCPUs (AMD EPYC).", "a search of a guest's sites and forms on the learned potential PET-MAD (192 atoms): 64 s on 16 vCPUs (Intel Xeon).", "r²SCAN runs of the wide cell without a guest, in the DFT code, 2 runs (192 atoms): 66 to 359 s each on 16 vCPUs (AMD EPYC).", "r²SCAN relaxation and single point of a guest at one site, in the DFT code, 5 runs (192 atoms): 1,685 to 2,887 s each on 16 vCPUs (AMD EPYC).", "PBEsol search for the perfect crystal's volume, in the DFT code (1 atoms): 4 s on 8 vCPUs (AMD EPYC).", "PBEsol single points on r²SCAN's structures, in the DFT code, 3 runs (192 atoms): 497 to 1,867 s each on 16 vCPUs (AMD EPYC).", "RPBE search for the perfect crystal's volume, in the DFT code (1 atoms): 6 s on 8 vCPUs (AMD EPYC).", "RPBE single points on r²SCAN's structures, in the DFT code, 3 runs (192 atoms): 592 to 674 s each on 16 vCPUs (AMD EPYC)."]}